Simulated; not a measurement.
{"material": "Yb₃Si₅ on InAs(001)", "family": "semiconductors under one contact", "design": {"semiconductor": "InAs", "face": "(001)", "contact": "Yb3Si5"}, "name": "Yb₃Si₅ on InAs(001)", "semiconductor": "InAs", "semiconductor_face": "(001)", "contact": "Yb3Si5", "contact_structure": "AlB₂ type with ordered vacancies", "contact_space_group": "P-62m", "spin": "none, so any magnetic order is left out", "terminating_element": null, "segregated_element": null, "method": "Periodic cells of alternating semiconductor and contact, each with two interfaces and its own orientation of the contact, which takes the strain. The learned potential PET-MAD chose each cell's endings and arrangement. Our DFT code then relaxed all but the semiconductor's middle in r²SCAN (PAW, 480 eV). A barrier joins r²SCAN's Fermi level to the bulk's HSE06 band edges through the electrostatic potential in that middle, with spin–orbit coupling in the valence edge. It and the interface energy are means of the cell's two interfaces. The interface energy is against the bulk semiconductor and the strained contact, whose strain energy is r²SCAN's, at the chemical potentials given, which are in the middle of any range that is left free, and against the pure element for any added atoms. What any stress in that crystal adds to their difference is taken out. The comparison with measurements doesn't test that strain energy. The interface energy with no reservoir has each cell at the potentials that favour it least, of those that the two crystals allow. A relaxation has settled once its forces are under 0.12 eV/Å and the next step promises under 0.03 eV, or once they are under 0.35 eV/Å and two steps have gained under 0.03 eV.", "check_against_measurements": {"summary": "The calculated electron barriers were compared with 84 published values, for cleanly laid metals and a few silicides on 16 semiconductors, and their difference between two semiconductors under one contact was 0.42 eV off (root mean square), or 0.38 eV without two partly finished cases. Diamond, SiC, GaN and ZnO were then set aside, as their barriers had been 0.6 to 1.2 eV off in separate checks of changing the contact, and on the other eleven it was 0.30 eV off, against 0.58 eV for predicting none, with barriers that were 0.16 eV too low on average, and nearly 0.4 eV on ZnS, ZnTe and CdTe. The difference between two contacts on one III–V crystal was worse than predicting none, and so was that between two nitrides or other such compounds on Si or Ge. On Ge, counting a later comparison, six of the seven contacts that were calculated under 0.35 eV measure 0.49 to 0.60. The ordered alloys, InAs, GaSb, AlSb, AlP, BP, BAs, BeTe, CdSe, the polar faces of CdS, compound contacts on any of these but Si and Ge, hole barriers, interface energies and the effect of changing the face are unchecked.", "properties": {"electron barrier": {"bar": "missed, with an error in a change of 0.42 eV, against a bar of 0.40 and 1.50 for predicting no change, once two partly finished cases are counted", "least_change_taken_as_resolved": "0.45 eV"}}, "failed": {"a barrier's change between two contacts on one III–V crystal": "an error in a change of 0.22 eV, against a bar of 0.40 and 0.17 for predicting no change", "a barrier's change between two nitrides or other such compounds on Si or Ge": "an error in a change of 0.36 eV, against a bar of 0.40 and 0.26 for predicting no change"}}, "notes": ["arsenic's chemical potential is against its layers as r²SCAN relaxed them, which lie much further apart than in grey arsenic", "every interface is clean and at 0 K; the search lets the outer 3 to 4 Å of each crystal mix, which for a reactive metal can take up most or all of the contact, as that may be only 11 Å thick", "the search is short and can miss the lowest arrangement, and the barriers have no image lowering or band bending", "the k-mesh is shifted to leave out the zone's centre, so states at a band's very edge aren't sampled; a negative barrier means that the Fermi level lies in the band, and its size is rough", "VASP supplied the band edges' small steps from the k-mesh to the true extrema, and the spin–orbit shift"], "caution": "Some of these results are doubtful; see the notes after them.", "electron_barrier_eV": -0.76, "hole_barrier_eV": 1.01, "hse06_band_gap_eV": 0.25, "interface_energy_J_per_m2": 0.3, "interface_energy_with_no_reservoir_J_per_m2": 0.66, "values_are": "means over the cells", "cells_without_a_result": 0, "barrier_standard_error_eV": 0.14, "barrier_standard_error_is": "from the 0.14 eV by which such a contact's cells usually scatter", "chemical_potentials_against_the_elements_eV": {"In": -0.39, "As": -0.39, "Yb": -0.79, "Si": -0.47}, "cells": [{"contact_face": "(10-10)", "contact_strains_percent": [4.9, -2.7], "area_angstrom2": 111.9, "formula": "As55In48Si60Yb39", "electron_barrier_eV": -0.76, "hole_barrier_eV": 1.01, "interface_energy_J_per_m2": 0.3, "rough_electron_barriers_at_the_semiconductors_upper_and_lower_faces_from_the_field_in_its_middle_eV": [-0.68, -0.84], "k_mesh": [4, 2, 1], "largest_force_eV_per_angstrom": 0.452, "relaxation_settled": false, "thickest_mixed_layer_angstrom": 2.1, "contact_atoms": 99, "contact_atoms_over_3.6_angstrom_from_the_semiconductors": 73, "structure_from_the_learned_potential": {"lattice_angstrom": [[8.638, 0.0, 0.0], [0.0, 12.957, 0.0], [-0.098, -3.315, 45.215]], "species": ["Yb", "Yb", "Yb", "Yb", "Si", "Si", "Si", "Si", "Si", "Si", "Si", "Si", "Yb", "Si", "Si", "Yb", "Yb", "Yb", "Si", "Si", "As", "As", "As", "As", "As", "As", "As", "Yb", "In", "In", "In", "In", "In", "In", "As", "As", "As", "As", "As", "As", "In", "In", "In", "In", "In", "In", "As", "As", "As", "As", "As", "As", "In", "In", "In", "In", "In", "In", "As", "As", "As", "As", "As", "As", "In", "In", "In", "In", "In", "In", "As", "As", "As", "As", "As", "As", "In", "In", "In", "In", "In", "In", "As", "As", "As", "As", "As", "As", "In", "In", "In", "In", "In", "In", "As", "As", "As", "As", "As", "As", "In", "In", "In", "In", "In", "In", "As", "As", "As", "As", "As", "As", "In", "In", "In", "In", "In", "In", "As", "As", "As", "As", "Si", "Si", "Yb", "Yb", "As", "As", "Yb", "Yb", "Yb", "Yb", "Si", "Si", "Si", "Si", "Si", "Si", "Si", "Si", "Yb", "Yb", "Yb", "Yb", "Si", "Si", "Si", "Si", "Si", "Si", "Yb", "Yb", "Yb", "Yb", "Si", "Si", "Si", "Si", "Si", "Si", "Si", "Si", "Si", "Si", "Si", "Si", "Yb", "Yb", "Yb", "Yb", "Yb", "Yb", "Yb", "Yb", "Si", "Si", "Si", "Si", "Si", "Si", "Si", "Si", "Yb", "Yb", "Yb", "Yb", "Si", "Si", "Si", "Si", "Si", "Si", "Si", "Si", "Si", "Si", "Si", "Si", "Yb", "Yb", "Yb", "Yb"], "cartesian_positions_angstrom": [[2.237, 9.331, -17.247], [6.557, 9.205, -17.233], [2.249, 2.731, -17.066], [6.56, 2.777, -16.94], [0.135, 7.167, -16.978], [0.038, 11.305, -16.894], [4.338, 7.168, -16.958], [4.419, 11.293, -16.86], [0.069, 0.676, -16.874], [4.414, 0.667, -16.859], [0.148, 4.837, -16.711], [4.35, 4.842, -16.696], [6.572, 6.171, -15.017], [0.137, 9.922, -14.894], [4.323, 9.853, -14.869], [6.555, 12.576, -14.808], [2.195, 12.818, -14.766], [2.202, 7.193, -14.792], [0.984, 4.149, -14.475], [3.538, 4.189, -14.423], [6.558, 9.008, -14.335], [0.162, 2.09, -13.542], [4.276, 2.099, -13.526], [4.283, 11.471, -13.063], [4.284, 6.096, -13.082], [0.104, 11.483, -12.956], [0.138, 5.894, -12.988], [8.527, 8.648, -12.118], [6.528, 2.226, -11.839], [2.206, 2.122, -11.694], [6.336, 11.001, -11.45], [2.292, 11.0, -11.413], [6.394, 6.159, -11.398], [2.288, 6.214, -11.306], [2.142, 8.627, -10.079], [6.411, 8.614, -10.077], [6.484, 0.201, -10.01], [6.483, 4.084, -9.906], [2.182, 0.137, -9.906], [2.189, 4.094, -9.883], [8.619, 0.042, -8.425], [4.357, 0.065, -8.411], [8.594, 8.643, -8.4], [4.287, 8.646, -8.388], [0.012, 4.261, -8.379], [4.33, 4.241, -8.357], [4.327, 2.138, -6.826], [4.32, 6.46, -6.927], [4.324, 10.824, -6.931], [-0.002, 2.14, -6.853], [-0.002, 6.467, -6.927], [-0.006, 10.813, -6.929], [6.478, 10.797, -5.344], [6.478, 2.16, -5.344], [6.478, 6.478, -5.344], [2.16, 10.797, -5.344], [2.16, 2.16, -5.344], [2.16, 6.478, -5.344], [6.478, 0.0, -3.818], [6.478, 4.319, -3.818], [6.478, 8.638, -3.818], [2.16, 0.0, -3.818], [2.16, 4.319, -3.818], [2.16, 8.638, -3.818], [0.0, 8.638, -2.29], [0.0, 0.0, -2.29], [0.0, 4.319, -2.29], [4.319, 8.638, -2.29], [4.319, 0.0, -2.29], [4.319, 4.319, -2.29], [0.0, 10.797, -0.764], [0.0, 2.16, -0.764], [0.0, 6.478, -0.764], [4.319, 10.797, -0.764], [4.319, 2.16, -0.764], [4.319, 6.478, -0.764], [2.16, 6.478, 0.764], [2.16, 10.797, 0.764], [2.16, 2.16, 0.764], [6.478, 6.478, 0.764], [6.478, 10.797, 0.764], [6.478, 2.16, 0.764], [2.16, 8.638, 2.29], [2.16, 0.0, 2.29], [2.16, 4.319, 2.29], [6.478, 8.638, 2.29], [6.478, 0.0, 2.29], [6.478, 4.319, 2.29], [4.319, 4.319, 3.818], [4.319, 8.638, 3.818], [4.319, 0.0, 3.818], [0.0, 4.319, 3.818], [0.0, 8.638, 3.818], [0.0, 0.0, 3.818], [4.319, 6.478, 5.344], [4.319, 10.797, 5.344], [4.319, 2.16, 5.344], [0.0, 6.478, 5.344], [0.0, 10.797, 5.344], [0.0, 2.16, 5.344], [6.478, 2.284, 6.822], [6.478, 6.476, 6.865], [6.478, 10.677, 6.85], [2.159, 2.284, 6.822], [2.159, 6.476, 6.865], [2.159, 10.677, 6.85], [6.478, 12.954, 8.27], [2.159, 12.954, 8.27], [6.478, 4.355, 8.437], [2.159, 4.355, 8.437], [6.476, 8.607, 8.512], [2.158, 8.607, 8.513], [4.319, 0.364, 9.639], [8.638, 0.363, 9.64], [4.318, 4.356, 9.968], [8.636, 4.356, 9.968], [4.317, 8.416, 10.055], [8.636, 8.416, 10.055], [4.318, 2.182, 11.546], [8.637, 2.182, 11.546], [8.641, 10.809, 11.524], [4.322, 10.808, 11.525], [8.635, 6.351, 11.681], [4.315, 6.351, 11.681], [2.16, 12.841, 12.021], [6.479, 12.841, 12.021], [2.156, 6.135, 12.983], [6.475, 6.135, 12.982], [6.481, 9.136, 13.243], [2.162, 9.135, 13.243], [6.479, 3.085, 13.689], [2.16, 3.085, 13.689], [-0.001, 11.295, 13.947], [4.318, 11.295, 13.948], [8.64, 0.662, 14.002], [4.321, 0.662, 14.002], [0.005, 3.937, 15.884], [4.324, 3.937, 15.883], [8.642, 9.68, 15.677], [4.323, 9.679, 15.676], [2.156, 12.28, 15.908], [6.476, 12.28, 15.907], [2.159, 6.149, 15.982], [6.479, 6.149, 15.982], [-0.01, 1.637, 16.051], [4.308, 1.637, 16.051], [4.314, 11.091, 17.772], [8.633, 11.092, 17.774], [8.621, 4.815, 18.055], [4.302, 4.815, 18.054], [2.154, 9.124, 18.048], [2.15, 2.664, 18.021], [6.474, 9.124, 18.048], [6.469, 2.664, 18.02], [4.32, 7.098, 17.95], [4.318, 0.429, 18.021], [0.0, 7.098, 17.952], [-0.001, 0.43, 18.022], [4.314, 10.266, 20.051], [4.325, 3.745, 20.114], [8.633, 10.265, 20.053], [8.643, 3.745, 20.116], [4.306, 7.985, 20.113], [4.298, 1.476, 20.106], [8.625, 7.984, 20.116], [8.614, 1.477, 20.107], [2.147, 12.342, 20.107], [2.15, 5.904, 20.138], [6.466, 12.342, 20.106], [6.469, 5.903, 20.139], [2.148, 9.156, 22.128], [2.148, 2.651, 22.111], [6.466, 9.155, 22.127], [6.465, 2.652, 22.115], [4.304, 11.262, 22.21], [4.295, 4.803, 22.203], [8.618, 11.263, 22.211], [8.616, 4.803, 22.205], [4.314, 0.606, 22.292], [4.314, 7.11, 22.292], [8.631, 0.607, 22.294], [8.63, 7.11, 22.297], [2.148, 12.394, 24.215], [2.149, 5.91, 24.157], [6.464, 12.403, 24.224], [6.458, 5.896, 24.164], [4.317, 9.937, 24.201], [4.316, 3.414, 24.152], [-0.006, 9.932, 24.2], [-0.0, 3.409, 24.148], [4.284, 0.603, 26.274], [4.312, 7.104, 26.111], [8.65, 0.604, 26.258], [8.62, 7.11, 26.085], [4.318, 11.252, 26.189], [4.281, 4.767, 26.101], [8.603, 11.254, 26.18], [8.636, 4.773, 26.088], [2.146, 2.66, 26.289], [2.147, 9.163, 26.31], [6.464, 2.653, 26.31], [6.459, 9.152, 26.301]]}, "structure_relaxed_in_r2scan": {"lattice_angstrom": [[8.638, 0.0, 0.0], [0.0, 12.957, 0.0], [-0.097, -3.033, 44.229]], "species": ["Yb", "Yb", "Yb", "Yb", "Si", "Si", "Si", "Si", "Si", "Si", "Si", "Si", "Yb", "Si", "Si", "Yb", "Yb", "Yb", "Si", "Si", "As", "As", "As", "As", "As", "As", "As", "Yb", "In", "In", "In", "In", "In", "In", "As", "As", "As", "As", "As", "As", "In", "In", "In", "In", "In", "In", "As", "As", "As", "As", "As", "As", "In", "In", "In", "In", "In", "In", "As", "As", "As", "As", "As", "As", "In", "In", "In", "In", "In", "In", "As", "As", "As", "As", "As", "As", "In", "In", "In", "In", "In", "In", "As", "As", "As", "As", "As", "As", "In", "In", "In", "In", "In", "In", "As", "As", "As", "As", "As", "As", "In", "In", "In", "In", "In", "In", "As", "As", "As", "As", "As", "As", "In", "In", "In", "In", "In", "In", "As", "As", "As", "As", "Si", "Si", "Yb", "Yb", "As", "As", "Yb", "Yb", "Yb", "Yb", "Si", "Si", "Si", "Si", "Si", "Si", "Si", "Si", "Yb", "Yb", "Yb", "Yb", "Si", "Si", "Si", "Si", "Si", "Si", "Yb", "Yb", "Yb", "Yb", "Si", "Si", "Si", "Si", "Si", "Si", "Si", "Si", "Si", "Si", "Si", "Si", "Yb", "Yb", "Yb", "Yb", "Yb", "Yb", "Yb", "Yb", "Si", "Si", "Si", "Si", "Si", "Si", "Si", "Si", "Yb", "Yb", "Yb", "Yb", "Si", "Si", "Si", "Si", "Si", "Si", "Si", "Si", "Si", "Si", "Si", "Si", "Yb", "Yb", "Yb", "Yb"], "cartesian_positions_angstrom": [[2.269, 9.221, -17.139], [6.58, 9.116, -17.08], [2.264, 2.658, -17.025], [6.579, 2.646, -17.019], [0.147, 7.066, -16.705], [0.128, 11.177, -16.777], [4.362, 7.057, -16.698], [4.404, 11.178, -16.776], [0.067, 0.589, -16.588], [4.428, 0.587, -16.569], [0.105, 4.682, -16.642], [4.418, 4.674, -16.633], [6.58, 6.112, -14.943], [0.198, 9.728, -14.832], [4.25, 9.742, -14.798], [6.572, 12.114, -14.893], [2.195, 12.826, -14.662], [2.23, 7.289, -14.662], [1.02, 4.098, -14.462], [3.537, 4.108, -14.407], [6.512, 8.896, -14.233], [0.251, 2.083, -13.393], [4.2, 2.062, -13.363], [4.257, 11.477, -13.082], [4.272, 6.058, -13.134], [0.106, 11.44, -12.967], [0.148, 5.932, -13.055], [8.452, 8.651, -12.14], [6.538, 2.223, -11.867], [2.211, 2.195, -11.574], [6.357, 11.001, -11.517], [2.263, 11.015, -11.42], [6.426, 6.233, -11.458], [2.266, 6.228, -11.372], [2.108, 8.631, -10.099], [6.447, 8.658, -10.048], [6.491, 0.192, -10.01], [6.476, 4.133, -9.93], [2.186, 0.137, -9.856], [2.178, 4.184, -9.809], [8.606, 0.041, -8.433], [4.384, 0.064, -8.418], [8.594, 8.665, -8.421], [4.282, 8.67, -8.452], [-0.034, 4.3, -8.386], [4.364, 4.288, -8.364], [4.328, 2.161, -6.824], [4.321, 6.504, -6.908], [4.321, 10.824, -6.909], [-0.004, 2.158, -6.846], [-0.004, 6.494, -6.898], [-0.002, 10.824, -6.899], [6.478, 10.797, -5.344], [6.478, 2.16, -5.344], [6.478, 6.478, -5.344], [2.16, 10.797, -5.344], [2.16, 2.16, -5.344], [2.16, 6.478, -5.344], [6.478, 0.0, -3.818], [6.478, 4.319, -3.818], [6.478, 8.638, -3.818], [2.16, 0.0, -3.818], [2.16, 4.319, -3.818], [2.16, 8.638, -3.818], [0.0, 8.638, -2.29], [0.0, 0.0, -2.29], [0.0, 4.319, -2.29], [4.319, 8.638, -2.29], [4.319, 0.0, -2.29], [4.319, 4.319, -2.29], [0.0, 10.797, -0.764], [0.0, 2.16, -0.764], [0.0, 6.478, -0.764], [4.319, 10.797, -0.764], [4.319, 2.16, -0.764], [4.319, 6.478, -0.764], [2.16, 6.478, 0.764], [2.16, 10.797, 0.764], [2.16, 2.16, 0.764], [6.478, 6.478, 0.764], [6.478, 10.797, 0.764], [6.478, 2.16, 0.764], [2.16, 8.638, 2.29], [2.16, 0.0, 2.29], [2.16, 4.319, 2.29], [6.478, 8.638, 2.29], [6.478, 0.0, 2.29], [6.478, 4.319, 2.29], [4.319, 4.319, 3.818], [4.319, 8.638, 3.818], [4.319, 0.0, 3.818], [0.0, 4.319, 3.818], [0.0, 8.638, 3.818], [0.0, 0.0, 3.818], [4.319, 6.478, 5.344], [4.319, 10.797, 5.344], [4.319, 2.16, 5.344], [0.0, 6.478, 5.344], [0.0, 10.797, 5.344], [0.0, 2.16, 5.344], [6.479, 2.189, 6.878], [6.477, 6.442, 6.924], [6.48, 10.684, 6.894], [2.16, 2.189, 6.878], [2.161, 6.441, 6.924], [2.159, 10.684, 6.894], [6.484, 12.912, 8.366], [2.163, 12.912, 8.366], [6.478, 4.262, 8.473], [2.164, 4.262, 8.473], [6.481, 8.588, 8.518], [2.161, 8.588, 8.518], [4.324, -0.067, 9.867], [8.643, -0.056, 9.874], [4.321, 4.208, 10.056], [8.64, 4.206, 10.047], [4.321, 8.405, 10.103], [8.64, 8.387, 10.092], [4.324, 1.953, 11.759], [8.642, 1.962, 11.758], [8.644, 10.677, 11.651], [4.326, 10.676, 11.668], [8.643, 6.27, 11.646], [4.324, 6.278, 11.647], [2.17, 12.574, 12.247], [6.48, 12.574, 12.246], [2.163, 6.129, 12.96], [6.485, 6.131, 12.961], [6.486, 9.1, 13.683], [2.162, 9.099, 13.681], [6.485, 2.956, 13.754], [2.163, 2.956, 13.753], [0.005, 11.222, 14.114], [4.324, 11.186, 14.188], [8.644, 0.638, 13.933], [4.327, 0.614, 13.923], [0.005, 4.075, 15.566], [4.324, 4.087, 15.559], [8.643, 8.392, 15.703], [4.324, 8.325, 15.659], [2.171, 12.586, 15.8], [6.479, 12.584, 15.799], [2.159, 6.16, 15.874], [6.49, 6.16, 15.874], [0.009, 1.785, 15.92], [4.324, 1.799, 15.896], [4.328, 11.197, 17.342], [8.646, 11.103, 17.182], [8.646, 4.928, 17.721], [4.326, 4.92, 17.725], [2.191, 9.24, 17.787], [2.161, 2.773, 17.815], [6.459, 9.241, 17.788], [6.485, 2.773, 17.814], [4.325, 7.199, 17.727], [4.317, 0.545, 17.848], [0.007, 7.214, 17.721], [-0.002, 0.482, 17.843], [4.32, 10.434, 19.616], [4.32, 3.885, 19.759], [8.639, 10.44, 19.591], [8.638, 3.882, 19.748], [4.324, 8.115, 19.891], [4.328, 1.596, 19.907], [8.642, 8.136, 19.862], [8.646, 1.595, 19.878], [2.17, 12.515, 19.81], [2.161, 6.057, 19.793], [6.478, 12.514, 19.81], [6.487, 6.056, 19.793], [2.163, 9.343, 21.573], [2.164, 2.838, 21.619], [6.484, 9.349, 21.568], [6.483, 2.838, 21.626], [4.325, 11.478, 21.733], [4.329, 5.066, 21.762], [8.644, 11.463, 21.72], [8.641, 5.017, 21.768], [4.324, 0.873, 22.237], [4.326, 7.462, 22.31], [8.642, 0.854, 22.183], [8.64, 7.378, 22.153], [2.159, 12.324, 23.618], [2.163, 5.887, 23.574], [6.489, 12.329, 23.613], [6.486, 5.88, 23.591], [4.322, 9.91, 23.572], [4.322, 3.458, 23.557], [0.003, 9.905, 23.572], [0.006, 3.432, 23.574], [4.295, 0.797, 25.259], [4.313, 7.316, 25.154], [8.673, 0.8, 25.256], [8.653, 7.321, 25.16], [4.335, 11.389, 25.471], [4.316, 4.946, 25.399], [8.633, 11.393, 25.46], [8.652, 4.953, 25.391], [2.165, 2.846, 25.667], [2.165, 9.336, 25.663], [6.481, 2.837, 25.662], [6.481, 9.314, 25.641]]}}], "notes_on_the_results": {"notes": ["in cell 1 the two interfaces together are rich in the semiconductor's anions, as the search could choose among a face's endings and add atoms; a real contact with fewer to draw on could have another barrier", "the relaxation of cell 1 stopped before it had settled, so those values aren't a fully relaxed interface's", "at electron barriers under 0.11 eV the Fermi level is inside r²SCAN's own conduction band, whose electrons may hold the barrier up", "in its cell the two crystals have mixed, so the interface isn't abrupt: the barrier there is that of the mixed layer found, and not of the contact's own crystal and face, and the interface energy includes the heat of that reaction, as far as this thin cell and short search let it go", "the search could add or remove atoms at the chemical potentials given, as if from a reservoir, and the interface energy includes what that gained; had the two crystals been their only source, with pure elements left over, the same cells would give 0.66 J/m², or less if those elements reacted in turn", "the learned potential has this contact's own cell up to 6% from r²SCAN's, so its choice of cells is less sure"]}, "run_times": ["structure search with the learned potential PET-MAD (202 atoms): 960 s on 16 vCPUs (AMD EPYC).", "r²SCAN relaxation in our DFT code (202 atoms): 4,611 s on 60 vCPUs (AMD EPYC).", "r²SCAN single point in our DFT code (202 atoms): 996 s on 60 vCPUs (AMD EPYC).", "r²SCAN relaxation of the bulk contact, strained and unstrained, in our DFT code (8 atoms): 316 s on 4 vCPUs (Intel Xeon)."]}